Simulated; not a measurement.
{"material": "amorphous SiO₂/largely crystalline HfO₂ with an oxide layer of 50% Ac and 50% Sn", "family": "dipole layers between amorphous silica and largely crystalline hafnia", "design": {"dopant": "Ac", "codopant": "Sn", "share": 50}, "added_cations_1e14_per_cm2": {"Ac": 3.63, "Sn": 3.63}, "method": "Learned potentials made this structure. NEP89 quenched the two films, and PET-MAD relaxed them, and then, with every mass set to 25 u, melted the middle of the stack at 5000 K, held it at 3200 K for 4.5 ps, cooled it to 1400 K in 9 ps and then to 100 K, and relaxed it. r²SCAN at 500 eV (PAW, Γ point, dipole correction) then relaxed it for up to 12 steps, towards 0.12 eV/Å. Atoms tagged 0 stayed where the potentials put them, and those tagged 2 moved as one body. The undoped stacks' and crystalline oxides' values were calculated beforehand in the DFT code, with the same PAW files. A threshold shift is the vacuum step of a blank, which is the same stack with a layer of HfO₂, less this stack's.", "check_against_measurements": "This method missed its check: for six elements, differences between mean shifts were 0.32 V off, where 0.25 was allowed and predicting no change gives 0.44. That supports a large change's direction, and not its size. The other quantities are unchecked. No measured shift was compared for Ac. No measured shift was compared for Sn.", "limits": "There is no silicon channel, gate metal or fixed charge, and the layer was put at the interface by hand. The potentials have no explicit long-range electrostatics. PET-MAD's energies favour large dipoles more than r²SCAN's do, so it probably exaggerates differences between layers. The slab's free faces can set its gap. The melt's height is fixed by an assumed volume for each oxide, which the added thickness mostly repeats.", "note": "This is one small glass. Its step scatters from glass to glass by 0.6 to 1.2 V, depending on the layer, so only the mean of many is a prediction. A state's shares are as the DFT code divides it among the atoms, and another division would give other shares.", "zero_of_the_shifts": "The blank only adds HfO₂ to HfO₂, which should shift nothing, yet its vacuum step lies 0.26 ± 0.05 V from that of the stack with no layer, for an unknown cause. So the zero of these shifts is unsure by about that much, and those from the blank were mostly more negative than the measured ones.", "threshold_shift_of_all_cells_V": {"mean": -0.503, "standard_error": 0.077, "cells": 111, "mean_from_the_stack_with_no_layer": -0.244}, "r2SCAN": {"vacuum_step_hafnia_less_silica_eV": -1.836, "slab_gap_eV": 1.83, "highest_filled_state_shares": {"O": 0.95, "Si": 0.03, "Hf": 0.0, "Sn": 0.0, "Ac": 0.02}, "lowest_empty_state_shares": {"O": 0.56, "Si": 0.02, "Hf": 0.07, "Sn": 0.33, "Ac": 0.02}, "threshold_shift_V": 0.606, "largest_force_left_eV_per_angstrom": 0.625, "dopants": {"Ac": {"effective_coordination_number": 5.29, "oxygen_bond_angstrom": 2.524, "share_of_its_oxygens_on_Si": 0.52, "share_of_its_oxygens_on_Hf": 0.48}, "Sn": {"effective_coordination_number": 5.02, "oxygen_bond_angstrom": 2.041, "share_of_its_oxygens_on_Si": 0.17, "share_of_its_oxygens_on_Hf": 0.72}}, "Si_O_Si_bridges": 43, "oxygens_on_one_Si": 10, "O_O_bonds": 0}, "structure_from_the_learned_potentials": {"cell_angstrom": [10.5, 10.5, 30.0], "elements": "O Si O O Si Si O O O O O Si O Si O Si O O Si O O O O Si Si O Si O Si O Si O O O Si Si O O Si O O O Si O Si O Si Si Si O O O Si Si O O O Si O O O O O O O Si O O O O O O O O O Hf Hf O O O O O O O O Hf O O O O O O O Hf O O O O O O Hf Hf O O O O Hf O Hf Hf O O O Hf Hf O O O O Hf O O O Hf O Hf O O O Hf Hf Hf O Hf O Hf O Hf Hf Hf Hf O O Hf Sn O Sn O Sn Ac O O Ac O O O O Ac O Ac O O O O O Sn", "tags": "1000001100100110001011011011110010101011100100010011000011100010000010102122111222221221122212122111122111111221111212211121222222222211112211111111111111111111111111", "positions_angstrom": [[8.999, 9.479, 9.818], [5.124, 1.172, 6.394], [5.323, 3.706, 8.732], [8.865, 1.651, 6.096], [7.66, 2.62, 6.615], [10.136, 1.412, 7.066], [8.029, 10.496, 13.723], [3.523, 0.402, 10.624], [8.237, 4.099, 6.363], [4.528, 6.225, 8.738], [9.534, 8.238, 14.065], [8.641, 9.618, 8.223], [7.549, 8.554, 5.372], [4.056, 1.289, 14.116], [0.121, 9.841, 18.823], [0.167, 6.698, 8.758], [8.772, 8.165, 7.521], [3.753, 8.69, 9.198], [2.763, 9.93, 9.58], [9.89, 0.076, 7.945], [8.649, 2.937, 10.53], [4.706, 1.608, 12.625], [0.75, 8.021, 7.961], [8.755, 9.173, 13.017], [10.344, 10.124, 10.57], [2.434, 0.303, 8.257], [6.172, 8.25, 11.494], [7.67, 8.356, 12.145], [0.308, 5.214, 11.24], [3.496, 4.43, 10.216], [5.025, 7.752, 8.782], [9.002, 6.321, 5.553], [5.952, 1.627, 10.407], [10.246, 2.674, 8.095], [8.819, 1.284, 14.34], [6.013, 2.256, 8.928], [10.012, 9.804, 12.126], [3.163, 4.462, 7.334], [10.077, 2.677, 9.766], [1.519, 5.326, 12.265], [5.605, 9.773, 11.676], [3.552, 1.296, 6.013], [1.809, 5.321, 7.032], [2.429, 1.542, 13.965], [9.44, 5.14, 6.581], [1.423, 5.681, 8.585], [2.34, 0.419, 6.647], [8.393, 3.548, 12.048], [8.935, 7.883, 5.913], [7.305, 10.165, 7.499], [1.333, 9.491, 10.271], [6.906, 3.977, 12.309], [4.047, 4.688, 8.726], [1.264, 8.144, 6.412], [5.156, 1.198, 8.031], [0.493, 4.634, 6.312], [6.228, 8.016, 9.847], [4.963, 0.693, 11.32], [0.036, 1.218, 10.323], [9.471, 5.82, 8.059], [0.996, 1.225, 6.242], [10.416, 8.448, 5.508], [9.509, 4.771, 12.188], [2.024, 6.709, 6.166], [6.22, 2.295, 5.903], [6.49, 9.203, 6.451], [7.465, 2.416, 8.219], [5.609, 8.139, 7.306], [10.434, 6.589, 10.37], [2.268, 9.375, 6.125], [0.511, 3.878, 10.292], [5.518, 10.246, 5.716], [4.402, 5.016, 24.578], [2.459, 3.021, 19.512], [6.886, 10.265, 22.811], [8.361, 3.266, 24.198], [9.67, 6.916, 20.349], [5.483, 8.495, 21.038], [10.092, 4.818, 15.63], [1.637, 3.262, 22.812], [4.404, 8.514, 24.575], [6.884, 3.267, 22.815], [9.609, 3.274, 22.61], [4.405, 1.515, 24.575], [3.106, 5.234, 20.53], [5.772, 5.016, 23.105], [4.362, 10.268, 22.618], [3.236, 4.477, 14.341], [5.761, 10.054, 18.858], [1.637, 6.762, 22.814], [1.962, 1.51, 24.625], [9.656, 1.518, 24.564], [7.855, 3.786, 17.796], [0.523, 5.013, 23.097], [5.283, 5.05, 16.26], [7.216, 8.517, 24.626], [1.961, 5.01, 24.627], [8.317, 4.744, 20.556], [3.194, 8.173, 19.78], [4.999, 1.495, 20.891], [2.068, 1.647, 17.976], [0.526, 8.512, 23.095], [4.358, 6.768, 22.62], [5.614, 5.033, 20.992], [8.274, 2.063, 15.67], [10.37, 1.663, 17.569], [9.569, 3.414, 16.921], [1.714, 10.412, 16.822], [7.099, 8.538, 18.416], [0.527, 1.512, 23.094], [7.217, 1.515, 24.625], [3.03, 8.006, 16.843], [6.106, 7.938, 16.801], [9.584, 10.331, 20.474], [4.264, 3.372, 20.446], [1.962, 8.514, 24.626], [5.615, 3.454, 19.008], [6.886, 6.765, 22.816], [1.639, 10.263, 22.809], [1.652, 5.015, 19.158], [8.204, 6.704, 18.794], [5.524, 6.594, 18.9], [9.655, 5.018, 24.571], [9.598, 3.14, 20.46], [9.657, 8.514, 24.566], [8.362, 6.764, 24.199], [4.357, 3.271, 22.62], [9.609, 6.766, 22.61], [7.215, 5.015, 24.628], [3.107, 3.261, 24.204], [8.363, 10.264, 24.196], [5.774, 1.515, 23.104], [9.612, 10.266, 22.61], [3.109, 10.262, 24.201], [0.238, 8.514, 21.051], [6.961, 5.015, 19.181], [2.797, 0.057, 19.172], [4.392, 6.792, 20.572], [3.109, 6.762, 24.204], [5.775, 8.516, 23.103], [4.41, 10.121, 20.317], [10.454, 3.923, 18.707], [0.36, 5.103, 20.941], [1.838, 8.724, 18.332], [10.018, 10.311, 16.903], [5.303, 7.064, 12.106], [4.545, 6.72, 17.038], [9.056, 2.427, 13.164], [3.725, 3.758, 16.178], [4.617, 4.807, 12.27], [0.758, 6.894, 18.964], [3.031, 5.286, 17.641], [1.882, 9.643, 14.597], [8.322, 8.779, 20.172], [4.103, 10.228, 14.511], [3.946, 2.087, 17.472], [0.32, 1.539, 21.023], [1.071, 3.656, 13.995], [0.174, 8.41, 16.499], [6.336, 1.628, 17.422], [10.227, 0.617, 14.92], [4.859, 2.287, 15.128], [8.491, 1.533, 19.971], [1.773, 3.07, 16.445], [8.091, 9.954, 17.36], [9.175, 7.032, 15.762]]}, "structure_after_r2SCAN": {"cell_angstrom": [10.5, 10.5, 30.0], "elements": "O Si O O Si Si O O O O O Si O Si O Si O O Si O O O O Si Si O Si O Si O Si O O O Si Si O O Si O O O Si O Si O Si Si Si O O O Si Si O O O Si O O O O O O O Si O O O O O O O O O Hf Hf O O O O O O O O Hf O O O O O O O Hf O O O O O O Hf Hf O O O O Hf O Hf Hf O O O Hf Hf O O O O Hf O O O Hf O Hf O O O Hf Hf Hf O Hf O Hf O Hf Hf Hf Hf O O Hf Sn O Sn O Sn Ac O O Ac O O O O Ac O Ac O O O O O Sn", "tags": "1000001100100110001011011011110010101011100100010011000011100010000010102122111222221221122212122111122111111221111212211121222222222211112211111111111111111111111111", "positions_angstrom": [[8.969, 9.481, 9.824], [5.124, 1.172, 6.394], [5.323, 3.706, 8.732], [8.865, 1.651, 6.096], [7.66, 2.62, 6.615], [10.136, 1.412, 7.066], [7.922, 10.672, 13.537], [3.489, 0.447, 10.614], [8.237, 4.099, 6.363], [4.528, 6.225, 8.738], [8.934, 8.263, 14.266], [8.641, 9.618, 8.223], [7.549, 8.554, 5.372], [4.083, 1.758, 14.047], [-0.127, 10.148, 18.493], [0.167, 6.698, 8.758], [8.772, 8.165, 7.521], [3.753, 8.69, 9.198], [2.752, 9.934, 9.574], [9.89, 0.076, 7.945], [8.626, 3.122, 10.398], [4.687, 1.812, 12.527], [0.75, 8.021, 7.961], [8.566, 9.229, 13.009], [10.29, 10.111, 10.61], [2.434, 0.303, 8.257], [6.038, 8.346, 11.515], [7.557, 8.406, 12.091], [0.325, 5.294, 11.15], [3.462, 4.415, 10.19], [5.025, 7.752, 8.782], [9.002, 6.321, 5.553], [5.986, 1.617, 10.392], [10.246, 2.674, 8.095], [8.78, 1.443, 14.075], [6.013, 2.256, 8.928], [9.948, 9.667, 12.17], [3.163, 4.462, 7.334], [10.067, 2.702, 9.755], [1.565, 5.489, 12.128], [5.517, 9.878, 11.739], [3.552, 1.296, 6.013], [1.809, 5.321, 7.032], [2.458, 1.908, 13.882], [9.44, 5.14, 6.581], [1.423, 5.681, 8.585], [2.34, 0.419, 6.647], [8.386, 3.72, 11.905], [8.935, 7.883, 5.913], [7.305, 10.165, 7.499], [1.306, 9.539, 10.288], [6.913, 4.133, 12.225], [4.047, 4.688, 8.726], [1.264, 8.144, 6.412], [5.156, 1.198, 8.031], [0.493, 4.634, 6.312], [6.168, 8.043, 9.895], [4.924, 0.787, 11.299], [-0.093, 1.23, 10.406], [9.471, 5.82, 8.059], [0.996, 1.225, 6.242], [10.416, 8.448, 5.508], [9.535, 4.903, 12.126], [2.024, 6.709, 6.166], [6.22, 2.295, 5.903], [6.49, 9.203, 6.451], [7.465, 2.416, 8.219], [5.609, 8.139, 7.306], [10.408, 6.672, 10.345], [2.268, 9.375, 6.125], [0.532, 3.875, 10.325], [5.518, 10.246, 5.716], [4.138, 5.392, 24.17], [2.274, 3.377, 19.193], [6.622, 10.641, 22.402], [8.097, 3.642, 23.789], [9.449, 7.259, 19.944], [5.255, 8.88, 20.646], [9.744, 5.414, 15.574], [1.372, 3.638, 22.403], [4.14, 8.89, 24.166], [6.619, 3.642, 22.406], [9.345, 3.65, 22.202], [4.14, 1.891, 24.167], [2.887, 5.609, 20.194], [5.507, 5.392, 22.697], [4.098, 10.643, 22.21], [3.07, 5.01, 14.366], [5.506, 10.415, 18.429], [1.372, 7.138, 22.406], [1.698, 1.886, 24.217], [9.392, 1.893, 24.155], [7.713, 3.959, 17.482], [0.259, 5.389, 22.688], [5.288, 5.386, 16.375], [6.952, 8.892, 24.218], [1.697, 5.386, 24.218], [8.088, 5.36, 19.873], [3.031, 8.484, 19.351], [4.807, 1.866, 20.502], [1.788, 1.998, 17.729], [0.262, 8.887, 22.686], [4.094, 7.144, 22.211], [5.409, 5.387, 20.525], [8.269, 2.306, 15.372], [10.164, 1.929, 17.316], [9.446, 3.687, 16.633], [1.537, 10.731, 16.583], [6.825, 8.943, 17.947], [0.262, 1.888, 22.685], [6.953, 1.89, 24.216], [2.878, 8.417, 16.476], [5.904, 8.33, 16.284], [9.295, 10.683, 20.091], [4.059, 3.746, 20.094], [1.698, 8.889, 24.217], [5.35, 3.765, 18.579], [6.621, 7.141, 22.407], [1.375, 10.639, 22.4], [1.419, 5.329, 18.87], [8.161, 7.088, 17.691], [5.478, 7.127, 18.533], [9.391, 5.394, 24.162], [9.203, 3.487, 20.085], [9.392, 8.89, 24.158], [8.098, 7.14, 23.79], [4.093, 3.647, 22.212], [9.345, 7.142, 22.201], [6.95, 5.391, 24.22], [2.843, 3.637, 23.796], [8.099, 10.64, 23.787], [5.51, 1.891, 22.695], [9.348, 10.642, 22.201], [2.845, 10.637, 23.793], [-0.015, 8.862, 20.646], [6.609, 5.315, 18.539], [2.514, 0.418, 18.936], [4.228, 7.145, 20.186], [2.844, 7.137, 23.796], [5.51, 8.892, 22.695], [4.197, 10.507, 19.957], [10.224, 4.182, 18.442], [0.115, 5.469, 20.562], [1.616, 9.065, 18.038], [9.863, 10.61, 16.563], [5.088, 7.274, 12.214], [4.38, 7.138, 16.696], [9.088, 2.554, 12.931], [3.576, 4.205, 16.088], [4.581, 4.94, 12.22], [0.523, 7.204, 18.576], [2.887, 5.745, 17.401], [2.136, 9.888, 14.464], [8.097, 8.923, 19.642], [4.283, 10.828, 14.768], [3.623, 2.42, 17.059], [-0.003, 1.906, 20.567], [1.008, 3.933, 13.823], [0.114, 8.665, 16.312], [6.128, 1.904, 16.947], [10.179, 0.762, 14.635], [4.854, 2.946, 14.848], [8.133, 1.843, 19.658], [1.379, 3.586, 16.326], [7.927, 10.27, 16.942], [9.242, 7.287, 15.978]]}, "run_times": ["melt and quench of 2 cells with the learned potential PET-MAD, 64 runs (166 atoms): 2,729 to 7,114 s each on 4 vCPUs (AMD EPYC, Intel Xeon).", "r²SCAN relaxation, 127 runs (166 atoms): 375 to 3,554 s each on 16 vCPUs (AMD EPYC, Intel Xeon).", "HSE06 single point, 3 runs (166 atoms): 745 to 1,917 s each on 16 vCPUs (AMD EPYC, Intel Xeon)."]}